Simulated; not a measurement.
{"formula": "MgGa2VO6", "space_group": "P1", "property": "effective masses", "method": {"name": "r²SCAN+U without spin–orbit coupling or phonons, as the bare bands' conductivity masses, averaged over each edge's carriers at 300 K", "program": "The DFT code and BoltzTraP2 26.3.1"}, "notes": ["A carrier's mass is the harmonic mean over directions.", "The distance to the next band is the least at one k-point, among the states within 0.1 eV of the edge.", "A density-of-states mass is that of one band with both spins which would hold as many carriers.", "The moments are held in their order, which a real crystal may have lost at 300 K. Another order, even of nearly the same energy, can halve or double a heavy mass.", "These masses can depend strongly on the U, and with the same U two codes differed by a quarter in one of our tests. Real carriers in such a crystal may hop as small polarons, which are left out.", "Coordinates of k are in the reciprocal axes of the conventional cell.", "The remaining notes are on the crystal's structure and ground state.", "r²SCAN+U can choose the wrong magnetic order, or give one to a crystal that really has none.", "A U can give moments to a compound with one d electron that really has none, as it does the metal SrVO₃, and VO₂, whose ions really pair."], "caution": "Some of these results are doubtful; see the notes after them.", "structure": {"cell": {"a": 4.941, "b": 5.034, "c": 5.33, "alpha": 62.17, "beta": 89.59, "gamma": 60.98}, "sites": [["Mg", "1a", 0, 0, 0], ["Ga", "1a", 0.2962, 0.4176, 0.8699], ["Ga", "1a", 0.7804, 0.4417, 0.359], ["V", "1a", 0.496, 0.0052, 0.4866], ["O", "1a", 0.1, 0.4988, 0.1861], ["O", "1a", 0.2354, 0.8952, 0.6829], ["O", "1a", 0.4109, 0.912, 0.1849], ["O", "1a", 0.5957, 0.2131, 0.6777], ["O", "1a", 0.6891, 0.2236, 0.1905], ["O", "1a", 0.8955, 0.5395, 0.6672]], "relaxed_in": "r²SCAN+U (U = 1 eV on V)", "starting_structure": "a calculated one from the Alexandria database"}, "values": {"electron_mass_mₑ": 4.5, "electron_masses_by_direction_mₑ": {"at 16° from a": 2.4, "at 9° from [1−1−1]": 5.2, "at 19° from the normal to the ac plane": 22}, "electron_density_of_states_mass_mₑ": 3.8, "effective_density_of_conduction_states_at_300_K_per_cm3": 1.9e+20, "conduction_bottom_at": "zone-boundary point k = (0.5, 0.5, 0)", "distance_to_the_next_conduction_band_of_its_spin_eV": 0.19, "distance_to_the_conduction_bottom_of_the_other_spin_eV": 0.76, "hole_mass_mₑ": 7.3, "hole_masses_by_direction_mₑ": {"at 24° from [1−11]": 4.2, "at 10° from [011]": 7.4, "at 4° from [11−1]": 27}, "hole_density_of_states_mass_mₑ": 9.0, "effective_density_of_valence_states_at_300_K_per_cm3": 6.8e+20, "valence_top_at": "near k = (0.02, 0.23, −0.27)", "distance_to_the_next_valence_band_of_its_spin_eV": 1.31, "distance_to_the_valence_top_of_the_other_spin_eV": 1.39}, "ground_state": {"method": "r²SCAN+U", "program": "dft", "energy_above_hull_meV_per_atom": 63, "magnetic_order": "ferromagnetic", "kind_of_order_is_decided_in_this_method": false}, "notes_on_the_results": {"notes": ["The gap of these bands, 1.32 eV, is well under HSE06's, 2.97, but HSE06 can overstate the gaps of such compounds, so either may be the nearer.", "The remaining notes are on the crystal's structure and ground state.", "The magnetic order is undecided, since the lowest states are too close to rank with confidence.", "The gap depends on the order: in r²SCAN+U and on the same k-points, another state, with opposed spins and no net moment, has a gap that is 0.12 eV wider."], "on_the_method": {"known_error": "We have no test on magnets or on bands as narrow as its electrons' and holes', whose masses depend strongly on the functional and the U, and whose real carriers often hop as small polarons."}}, "run_times": {"this_property": ["r²SCAN+U single point with band energies, 5 runs (10 atoms, 384 k-points, spin-polarised): from 19 s (bands at 1 k-point) to 32 s (bands at 320 k-points) on 16 vCPUs (AMD EPYC), summing to 2.4 min.", "BoltzTraP2, band interpolation and Boltzmann transport (10 atoms, 3 bands, 556 irreducible k-points): 5 s on 4 vCPUs (AMD EPYC).", "Together these used 38 vCPU-minutes."]}}